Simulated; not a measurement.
{"formula": "Sr2(CN2)Cl2", "space_group": "C2/m", "property": "point defect", "of": {"defect": "S on Cl's site"}, "method": {"name": "HSE06 supercell at one k-point, with the atoms held where r²SCAN left them after a search in PBEsol, and corrected for its size", "program": "VASP 6.6.1, with our DFT code for the band gap and the permittivities, and pydefect 0.10.1 for the correction"}, "notes": ["Charges from +1 to −1 were calculated, in a supercell of 56 atoms whose images lie 11.2 Å apart. There, at one mean-value k-point, away from Γ, VASP relaxed eleven defect structures with PBEsol, and then, with r²SCAN, the best at each charge that the defect held. A relaxation stops, often at its first step in the second functional, once it is predicted to gain under 4 meV more in the first or 8 meV in the second, and that gain is counted. One that runs out of steps may have up to 50 meV left. The size correction (after Kumagai and Oba) uses a static permittivity of 6.3 to 7.9 by axis.", "Only the nearest neighbours are listed, so longer bonds may be left out.", "The remaining notes are on the crystal's structure and ground state.", "The gap in r²SCAN is typically 20 to 30% too narrow, by our tests."], "caution": "Some of these results are doubtful; see the notes after them.", "structure": {"cell": {"a": 9.655, "b": 4.267, "c": 7.275, "beta": 97.98}, "sites": [["Sr", "4i", 0.3179, 0, 0.2284], ["C", "2a", 0, 0, 0], ["N", "4i", 0.1151, 0, 0.946], ["Cl", "4i", 0.37, 0, 0.6488]], "relaxed_in": "r²SCAN", "starting_structure": "a measured one from the Crystallography Open Database"}, "values": {"host_band_gap_eV": 5.46, "stable_charges": [1, 0, -1], "transition_levels": [{"charges": "+1/0", "above_valence_band_eV": 0.57, "below_conduction_band_eV": 4.89}, {"charges": "0/-1", "above_valence_band_eV": 1.31, "below_conduction_band_eV": 4.15}]}, "ground_state": {"method": "r²SCAN", "program": "our DFT code", "energy_above_hull_meV_per_atom": 0, "magnetic_order": "none"}, "notes_on_the_results": {"notes": ["VASP then ran HSE06 on three of the defect's structures and on the perfect cell, with the atoms held. Those are the states that were stable in r²SCAN or might become so, and the hybrid hasn't tested any other charge. The valence-band top is the perfect cell's highest level, moved by r²SCAN's step from its k-point to the true top, and the gap of 5.5 eV is HSE06's by our DFT code.", "As the Fermi level rises through the gap, the defect's charge goes from +1 to 0, then −1. (+1/0) lies 0.57 eV above the valence-band top and 4.89 eV below the conduction-band bottom. (0/−1) lies 1.31 eV above the valence-band top and 4.15 eV below the conduction-band bottom.", "Counting from the valence-band top, the study from r²SCAN's energies, in the same gap, has (+1/0) at 0.27 eV; (0/−1) at 1.34 eV.", "At a charge of −1, it has 4 Sr at 2.89 Å, 2 C at 3.51 Å, 5 N at 3.54 to 3.73 Å and 3 Cl at 3.61 to 3.74 Å, where Cl had 4 Sr at 3.02 Å, 2 C at 3.43 Å, 5 N at 3.49 to 3.66 Å and 3 Cl at 3.53 to 3.64 Å. At a charge of 0, with one unpaired electron and 85% of the atoms' spin on one S, it has 4 Sr at 2.98 to 3.17 Å, 2 C at 3.32 Å, 5 N at 3.46 to 3.61 Å and 3 Cl at 3.49 to 3.78 Å, where Cl had 4 Sr at 3.02 Å, 2 C at 3.43 Å, 5 N at 3.49 to 3.66 Å and 3 Cl at 3.53 to 3.64 Å. At a charge of +1, it has 3 Cl at 2.10 to 3.80 Å, 2 Sr at 2.97 to 3.02 Å, 2 C at 3.58 Å and 2 N at 3.70 Å, where Cl had 4 Sr at 3.02 Å, 2 C at 3.43 Å, 5 N at 3.49 to 3.66 Å and 3 Cl at 3.53 to 3.64 Å (of which 2 Sr are now 3.47 Å away and 3 N are now 3.87 to 3.98 Å away), and lies 0.5 Å off the site, and one Cl atom has moved 0.9 Å towards the defect's site.", "In the study in r²SCAN, the last hole at a charge of +1 is bound hardly more deeply, if at all, than one that traps itself in the perfect crystal, which gains 0.67 eV with its self-interaction avoided. So it may belong or pass to the host, and that charge may not be stable. HSE06 often makes so wide a gap too narrow, by a few tenths of an eV or, in the widest, by over 2 eV, so levels may lie further from one edge or both than is given, and one just inside the true gap may be missed."], "on_the_method": {"known_error": "Only two deep acceptors' levels were checked, which were 0.06 and 0.13 eV deeper than measured."}}, "run_times": {"this_property": ["Our DFT code, r²SCAN single point (7 atoms, 72 k-points): 5 s on 4 vCPUs (AMD EPYC).", "Our DFT code, HSE06 single point with band energies (7 atoms, 36 k-points, bands at 3 k-points): 30 s on 16 vCPUs (Intel Xeon).", "Our DFT code, r²SCAN single point with band energies (7 atoms, 162 k-points, bands at 4 k-points): 5 s on 4 vCPUs (AMD EPYC).", "Our DFT code, r²SCAN DFPT Γ-point phonons, permittivity and Born charges with their ground state (7 atoms, 72 k-points, further k-points of its own for the field's response): 8 s on 16 vCPUs (AMD EPYC).", "pydefect, finite-size charge corrections, 12 runs: 2 to 4 s each on 4 vCPUs, summing to 29 s.", "Its runs, timed or not, include those on the perfect crystal, and the semilocal search for the defect's structures."]}}